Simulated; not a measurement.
{"formula": "Ag2TiF6", "space_group": "P4_2/mnm", "property": "point defect", "of": {"defect": "Al on Ti's site"}, "method": {"name": "DD-RSH-CAM supercell at one k-point, with the atoms held where r²SCAN left them after a search in PBEsol, and corrected for its size", "program": "VASP 6.6.1, with our DFT code for the band gap and the permittivities, and pydefect 0.10.1 for the correction", "known_error": "Four deep acceptors' levels were 0.4 to 1.2 eV deeper than measured."}, "notes": ["Charges from +1 to −1 were calculated, in a supercell of 72 atoms whose images lie 10.4 Å apart. There, at one mean-value k-point, away from Γ, VASP relaxed eight defect structures with PBEsol, and then, with r²SCAN, the best at each charge that the defect held. A relaxation stops, often at its first step in the second functional, once it is predicted to gain under 4 meV more in the first or 8 meV in the second, and that gain is counted. One that runs out of steps may have up to 50 meV left. The size correction (after Kumagai and Oba) uses a static permittivity of 7.8 to 8.9 by axis.", "VASP then ran DD-RSH-CAM on three of the defect's structures and on the perfect cell, with the atoms held. Those are the states that were stable in r²SCAN or might become so, and the hybrid hasn't tested any other charge. The valence-band top is the perfect cell's highest level, moved by r²SCAN's step from its k-point to the true top, and the gap of 7.5 eV is DD-RSH-CAM's by our DFT code. DD-RSH-CAM's share of exact exchange falls from 100% at short range to 35% at long range, which is the inverse of the crystal's electronic permittivity, and is half way between at 0.4 Å. Where a band edge is made of d levels whose shell isn't full, DD-RSH-CAM's gap can be far too wide: by 1 to 3 eV in the monoxides from MnO to NiO (Liu et al., 2020, J. Phys.: Condens. Matter 32, 015502). In our tests it is 0.7 eV too wide in TiO₂, whose shell is empty, and in LiCoO₂, whose cobalt has no moment, it is 6.5 eV where HSE06 gives 4.2.", "Only the nearest neighbours are listed, so longer bonds may be left out.", "The remaining notes are on the crystal's structure and ground state.", "r²SCAN puts Cu's and Ag's filled d levels too high, so such a compound's gap is typically 1 to 2 eV too narrow, and can close."], "caution": "Some of these results are doubtful; see the notes after them.", "structure": {"cell": {"a": 5.188, "c": 10.321}, "sites": [["Ag", "4e", 0, 0, 0.3406], ["Ti", "2a", 0, 0, 0], ["F", "4f", 0.2548, 0.2548, 0], ["F", "8j", 0.3226, 0.3226, 0.3683]], "relaxed_in": "r²SCAN", "starting_structure": "a calculated one from the Alexandria database"}, "values": {"host_band_gap_eV": 7.53, "stable_charges": [0, -1], "further_charges_may_be_stable": true, "transition_levels": [{"charges": "0/-1", "above_valence_band_eV": 2.67, "below_conduction_band_eV": 4.86}]}, "ground_state": {"method": "r²SCAN", "program": "our DFT code", "energy_above_hull_meV_per_atom": 11, "magnetic_order": "none"}, "notes_on_the_results": {"notes": ["As the Fermi level rises through the gap, the defect's charge goes from 0 to −1. (0/−1) lies 2.67 eV above the valence-band top and 4.86 eV below the conduction-band bottom. No positive state was found to be stable in the gap (but no starting structure put a second hole into the first one's distortion).", "Counting from the valence-band top, the study from r²SCAN's energies, in HSE06's gap of 4.2 eV, has (0/−1) at 1.69 eV. That puts (0/−1) 2.53 eV below HSE06's conduction-band bottom. That study's energy at a charge of 0 isn't plain r²SCAN's, whose self-interaction tends to spread a carrier. The trapped hole's energy is taken from its orbital, as calculated in the same structure without that carrier.", "At a charge of −1, it has 6 F at 1.82 Å, where Ti had 6 F at 1.88 Å. At a charge of 0, with one unpaired electron and 74% of the atoms' spin on one Ag, it has 6 F at 1.78 to 1.90 Å, where Ti had 6 F at 1.88 Å.", "At a charge of 0, DD-RSH-CAM leaves a force of 1.2 eV/Å, net of any in the perfect cell, on an atom, so that state might gain up to some tenths of an eV by relaxing. With self-interaction taken out, the study in r²SCAN traps a hole 1.69 eV from the valence-band top, at a charge of 0. Methods can differ by half an eV or more on such a carrier, even on one structure.", "The remaining notes are on the crystal's structure and ground state.", "The crystal lies 11 meV per atom above another structure of this formula, one built by analogy with a form of Li₂HfF₆, in space group P-31m."]}, "run_times": {"this_property": ["Our DFT code, r²SCAN DFPT permittivity and Born charges with their ground state (18 atoms, 64 k-points, further k-points of its own for the field's response): 19 s on 16 vCPUs (AMD EPYC).", "Our DFT code, RPA@r²SCAN dielectric matrix at one q-point with its ground state (18 atoms, 4 k-points, 1,159 empty bands, 150 eV screening cutoff): 42 s on 16 vCPUs (Intel Xeon).", "Our DFT code, DD-RSH-CAM single point (18 atoms, 75 k-points): 82 s on 16 vCPUs (Intel Xeon).", "Our DFT code, DD-RSH-CAM's screened stand-in single point with band energies (18 atoms, 75 k-points, bands at 1 k-point): 4.0 min on 16 vCPUs (Intel Xeon).", "Our DFT code, r²SCAN single point, 2 runs (18 atoms): 8 s (36 k-points) and 12 s (150 k-points) on 4 vCPUs (Intel Xeon).", "Our DFT code, HSE06 single point with band energies (18 atoms, 75 k-points, bands at 1 k-point): 80 s on 16 vCPUs (Intel Xeon).", "Our DFT code, r²SCAN single point with band energies (18 atoms, 64 k-points, bands at 4 k-points): 11 s on 4 vCPUs (Intel Xeon).", "Our DFT code, r²SCAN DFPT Γ-point phonons, permittivity and Born charges with their ground state (18 atoms, 64 k-points, further k-points of its own for the field's response): 52 s on 16 vCPUs (AMD EPYC).", "pydefect, finite-size charge corrections, 17 runs: 2 to 4 s each on 4 vCPUs (AMD EPYC), summing to 45 s.", "Its runs, timed or not, include those on the perfect crystal, and the semilocal search for the defect's structures."]}}